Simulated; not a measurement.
{"formula": "MnNiAs", "space_group": "P-62m", "property": "magnetic ground state among collinear orders", "method": {"name": "r²SCAN", "program": "dft", "known_error": "On metals of V to Ni other than oxides and halides in our tests, it told rightly whether a magnet has a net moment or is an antiferromagnet in 82 of 96, made strong magnets' net moments 14% too large on average, and gave moments to 13 of 22 that have no magnetic order."}, "notes": ["The moments are spins alone, and a site's is that within a sphere whose radius is about 0.4 of its atom's shortest bond.", "A label such as As1 counts that element's sites, in the structure's order.", "A real form can lie above another if it is made at high pressure or temperature. DFT can also misrank two forms, as r²SCAN puts rutile above anatase, and hcp Co above bcc.", "r²SCAN can give a metal moments that are too large, or that the real one lacks, and can choose the wrong order.", "r²SCAN's large moments on Mn made several metals' volumes over 5% too large in our tests."], "caution": "Some of these results are doubtful; see the notes after them.", "values": {"magnetic_order": "antiferromagnetic", "kind_of_order_is_decided_in_this_method": true, "net_moment_μB_per_formula_unit": 0.0, "site_moments_μB": {"Mn": [3.79, -3.79], "Ni": [0.22, -0.22, 0.13, -0.13], "As1": [0.09, -0.09]}, "list_of_orders": [{"order": "the ground state's order (spins opposed in 2/3 of the Mn–Mn pairs at 3.21 Å, none at 3.73 Å, none at 4.46 Å and 2/3 at 6.18 Å)", "energy_meV_per_magnetic_atom": -18.7}, {"order": "parallel spins", "energy_meV_per_magnetic_atom": 0}, {"order": "spins opposed in 2/3 of the Mn–Mn pairs at 3.21 Å, all at 3.73 Å, 2/3 at 4.46 Å and 2/3 at 6.18 Å", "energy_meV_per_magnetic_atom": 7.3}, {"order": "spins opposed in 2/3 of the Mn–Mn pairs at 3.21 Å, all at 3.73 Å, none at 4.46 Å and 2/3 at 6.18 Å", "energy_meV_per_magnetic_atom": 12.3}]}, "structure": {"cell": {"a": 6.156, "c": 3.751}, "sites": [["Mn", "3f", 0.4139, 0, 0], ["Ni", "3g", 0.7525, 0, 0.5], ["As", "1a", 0, 0, 0], ["As", "2d", "1/3", "2/3", 0.5]], "relaxed_in": "r²SCAN", "starting_structure": "a calculated one from the Materials Project"}, "ground_state": {"method": "r²SCAN", "program": "dft", "energy_above_hull_meV_per_atom": 18}, "notes_on_the_results": {"notes": ["By their coarse meshes of k-points, the list's energies can be several meV off.", "The crystal lies 18 meV per atom above another structure of this formula, one built by analogy with a form of MnNiSb, in space group F-43m.", "Spins are opposed in 2/3 of the Mn–Mn pairs at 3.21 Å and in none at 3.75 Å. The spins form (100) layers 0.9 to 2.2 Å apart, three up and three down.", "This is the lowest state found from nine collinear starts. The list's distances and energies, per Mn, are from rougher runs with fewer k-points, on the structure relaxed from parallel spins. With the two compared states relaxed and with the full k-points, this state lies 24 meV per Mn below parallel spins. The list leaves out further states, from +15.9 up.", "By our own fit to the orders' energies, the Mn–Mn pairs at 3.21 Å favour opposed spins, yet this order has 1/3 of them parallel. So a non-collinear order, which this search leaves out, is likely to be lower.", "In its magnetic order, a distortion shifts atoms by up to 0.01 Å, which is averaged out in the structure that is given."]}}